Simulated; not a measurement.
{"formula": "Zr2Mn3Ir", "space_group": "R-3m", "property": "optical response and colour of a metal", "method": {"name": "r²SCAN", "program": "dft", "known_error": "In our tests on 21 metals, its reflectance near 633 nm missed the measured one by 4 percentage points in the median, but by 19 to 28 in copper, TiN and AuAl₂, and in an earlier test by 38 in VN."}, "notes": ["The spectrum is that of independent particles, without local fields or spin–orbit coupling. The free electrons' damping isn't calculated, but taken as 0.1 eV. The transitions between bands are smeared by 0.1 eV, and their lifetimes, which would smooth peaks and dips, are left out.", "A reflectance is a flat surface's at normal incidence, and the colour is that of its mirror reflection in daylight. They and ε are means over polarisations. The film is free-standing and has that mean ε, and the sunlight is AM1.5G. The sphere is far smaller than the wavelength, and a value for a range is a mean over photon energy.", "These are the figures of the magnetic order that is given, and can change much with that order. The plasma energy and colour can be far off if the moments are false. Its magnetic order, with its orbitals, has less symmetry than the structure, and so adds to any difference between polarisations. Domains, or warmth, would average that part out.", "The lowest plasmon is taken as the first energy at which ε₁ rises through zero with an ε₂ under 2, or under 5 if that zero is sharp. The strongest peak of energy loss can lie far higher. Over 8 eV ε₁ often grazes zero, so the plasmon can be many eV wide, and another zero could have counted. Its energy hasn't been tested against measurement.", "The remaining notes are on the crystal's structure and ground state.", "r²SCAN can give a metal moments that are too large, or that the real one lacks, and can choose the wrong order.", "r²SCAN's large moments on Mn made several metals' volumes over 5% too large in our tests."], "caution": "The crystal's structure or ground state is in some doubt; see the notes after the results.", "structure": {"cell": {"a": 5.131, "c": 12.894}, "sites": [["Zr", "6c", 0, 0, 0.3746], ["Mn", "9d", 0.5, 0, 0.5], ["Ir", "3a", 0, 0, 0]], "relaxed_in": "r²SCAN", "starting_structure": "a calculated one from the Alexandria database"}, "values": {"unscreened_plasma_energy_of_free_electrons_eV": 3.57, "polarisation_of_plasmon_and_onset": "none, as they are those of the mean ε", "lowest_plasmon_eV": 16.39, "interband_onset_eV": null, "reflectance_percent": {"450 nm": 53, "550 nm": 55, "633 nm": 57, "650 nm": 57}, "permittivity_at_633_nm": {"ε1": 3.0, "ε2": 27}, "interband_ε2": {"0.5 eV": 52, "0.75 eV": 35, "1 eV": 30, "1.25 eV": 27, "1.5 eV": 28, "2 eV": 27, "3 eV": 17, "5 eV": 11}, "colour_CIELAB": {"L*": 79, "a*": 0, "b*": 2, "C*": 3}, "sunlight_absorbed_by_an_opaque_piece_percent": 43, "daylight_through_a_10_nm_film_percent": 19, "width_of_hyperbolic_range_eV": null, "absorption_of_a_small_sphere_in_water_um2_per_um3": {"400 to 700 nm": 12, "700 to 1350 nm": 4.4}, "mean_interband_ε2_from_800_to_2500_nm": 32}, "ground_state": {"method": "r²SCAN", "program": "dft", "energy_above_hull_meV_per_atom": 0, "magnetic_order": "ferrimagnetic", "kind_of_order_is_decided_in_this_method": false}, "notes_on_the_results": {"notes": ["The free electrons' plasma energy is 3.57 eV (3.6 across c and 3.5 along c). The mean ε₁ first rises through zero at 0.86 eV, but with an ε₂ of 34 that is too damped to count as a plasmon. The lowest zero that is sharp, or has little loss, is the plasmon at 16.39 eV.", "The mean ε₂ of the transitions between bands is already over 1 at 0.3 eV, the lowest energy that is looked at, so no onset is given. A clear window, in which it stays under 1 just above the plasmon, is looked for only where the plasmon lies under 5 eV.", "The absorption of a small sphere of it in water has no strong, clear peak between 0.5 and 5 eV, but rises to 51 μm² per μm³ by 5 eV. The sphere's plasmon needs ε₁ near −3.5 and a small ε₂.", "From 2.14 eV to 3.66 eV, ε₁ is negative for one polarisation and positive for another, and that is the widest of several such stretches. But to count as hyperbolic it has to be larger in size than ε₂ in both, and no such range is 0.05 eV wide. Within that stretch it comes nearest at 2.76 eV, where ε is −0.05 + 18i across c and −0.98 + 20i along c.", "The order of its spins splits polarisations that the structure makes alike, so its contrast between polarisations and any hyperbolic range may owe something to that order, and aren't given as values.", "The remaining notes are on the crystal's structure and ground state.", "The magnetic order is undecided, since the lowest states are too close to rank with confidence.", "In its magnetic order, a distortion strains the crystal by up to 1.7%, which is averaged out in the structure that is given."]}, "run_times": {"this_property": ["r²SCAN single point with independent-particle optics (6 atoms, 1,024 k-points, 60 empty bands, spin-polarised): 19 min on 16 vCPUs (AMD EPYC)."]}}